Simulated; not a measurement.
{"formula": "Fr3CeF7", "space_group": "Cm", "property": "orbital make-up of the electronic states", "method": {"name": "r²SCAN+U (U = 1 eV on Ce), with Löwdin's projections of the states", "program": "dft", "known_error": "We haven't tested it with a U on an f shell, and without a U another choice of orbitals often changes a share by 10 to 60% of itself, and typically moves a centre by 0.1 eV, or by 0.3 for an early metal's d and 0.7 for a metal's p."}, "notes": ["The DFT code projects the states on free atoms' orbitals, made orthogonal by Löwdin's method, and our own script averages over energy, so counts and shares are approximate.", "A shell's centre is the mean energy of the middle 80% of its filled states, over all its element's atoms, and its marks are the means around their 10% and 90% points. Its count includes its share of the bonds, so a formally empty shell has one too.", "What a shell has below the lowest energy that is counted, as in the 2s bands of N, O and F, is left out, so its count can be short.", "Energies are from the valence-band top, and states are counted down to −12 eV. A shell may have gaps between its marks, so its centre is a mean and needn't be a level. Weight in a distant band can pull a mark far out, and the centre too.", "The U lowers the filled states of the shell that it acts on and raises the empty ones, so these figures depend on its size.", "The shares of the highest filled and the lowest empty state are means over any states that are degenerate with them. Those within 0.3 eV can differ, since a flatter band nearby can outweigh that state.", "The rest of the states lies in shells that aren't named, such as most elements' outer s, or in no orbital, as between the atoms. Most metals' empty p shells aren't projected on, so their neighbours' counts and shares take in part of that weight.", "The d shell of Ce is wide enough to take in part of the neighbours' states, so its weight in the filled states can be too high.", "These states are calculated without spin–orbit coupling, which would split Ce 4f.", "The remaining notes are on the crystal's structure and ground state.", "Nearly all the compounds of Fr from which the hull is built are copies of like elements' compounds, so a missing competing phase is likelier than usual.", "In our tests on UO₂, CeO₂ and CeF₃, the gap in r²SCAN+U was about 1 to 3 eV too narrow (against the measured gaps in Chen and Kaltsoyannis, J. Phys. Chem. C 126, 11426, 2022; Lukens et al., Chemical Science, 2023; and Itoh et al., Journal of Luminescence, 2009).", "With spin–orbit coupling a gap in r²SCAN+U is usually too narrow, so it needn't be nearer the real one than the gap without."], "values": {"filled_shells": {"Ce 5d": {"electrons_per_atom": 1.2, "centre_eV": -1.72, "lower_mark_eV": -2.9, "upper_mark_eV": -1.2}, "Ce 4f": {"electrons_per_atom": 0.7, "centre_eV": -0.74, "lower_mark_eV": -1.4, "upper_mark_eV": -0.2}, "F 2p": {"electrons_per_atom": 5.6, "centre_eV": -0.83, "lower_mark_eV": -2.2, "upper_mark_eV": -0.1}}, "shares_within_0.3_eV_of_the_valence_band_top_percent": {"F 2p": 92, "Ce 4f": 1, "the rest": 7}, "shares_within_0.3_eV_of_the_conduction_band_bottom_percent": {"Ce 4f": 95, "F 2p": 4, "the rest": 1}, "shares_of_the_highest_filled_state_percent": {"F 2p": 90, "Ce 4f": 1, "the rest": 9}, "shares_of_the_lowest_empty_state_percent": {"Ce 4f": 97, "F 2p": 3, "the rest": 1}}, "structure": {"cell": {"a": 9.552, "b": 9.146, "c": 7.775, "beta": 123.96}, "sites": [["Fr", "2a", 0, 0, 0], ["Fr", "4b", -0.0002, 0.2603, 0.4982], ["Ce", "2a", 0.4549, 0, 0.966], ["F", "2a", 0.1695, 0, 0.7676], ["F", "2a", 0.3714, 0, 0.1825], ["F", "2a", 0.619, 0, 0.8463], ["F", "4b", 0.1245, 0.3341, 0.198], ["F", "4b", 0.3757, 0.2046, 0.7765]], "relaxed_in": "r²SCAN+U (U = 1 eV on Ce)", "starting_structure": "a guess, made by putting other elements into another crystal's structure, with its cell estimated from like compounds, by learned potentials and a fit to DFT's volumes"}, "ground_state": {"method": "r²SCAN+U", "program": "dft", "energy_above_hull_meV_per_atom": 0, "magnetic_order": "none"}, "run_times": {"this_property": ["r²SCAN+U single point with density of states (11 atoms, 100 k-points, 900-point k-mesh for the density of states): 1.8 min on 16 vCPUs (Intel Xeon)."]}}